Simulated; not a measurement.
{"formula": "Li2IrCl6", "space_group": "R-3", "property": "magnetic moments under pressure", "method": {"name": "r²SCAN+rVV10, from cells of slightly less and more volume with the shape and atoms relaxed, at 0 K", "program": "The DFT code (and the DFT code for the ground state's spin–orbit coupling)", "known_error": "In our tests of r²SCAN on three strongly magnetic metals, the net moment's fall with pressure was within 12% of the measured one in two of them, but three times too small in YFe₂, and in 29 crystals whose d ln m/d ln V was 1 or more, another meta-GGA found no magnetic order in half, and typically differed by a factor of two in the rest."}, "notes": ["Its molecules, chains or layers are only weakly bound to one another, so the modulus, and any slope per GPa, is rough.", "The remaining notes are on the crystal's structure and ground state.", "The ground state's two gaps alone don't show whether spin–orbit coupling has inverted the bands.", "Without a U, r²SCAN+rVV10 can turn an insulating oxide or halide with moments into a metal.", "The magnetic orders were compared without spin–orbit coupling, which is strong on Ir, and can change which is lowest.", "r²SCAN+rVV10 can give a metal moments that are too large, or that the real one lacks, and can choose the wrong order."], "caution": "Some of these results are doubtful; see the notes after them.", "values": {"log_moment_slope_with_log_volume": null, "hydrostatic_bulk_modulus_GPa": 18.5}, "structure": {"cell": {"a": 6.164, "c": 16.807}, "sites": [["Li", "6c", 0, 0, 0.3313], ["Ir", "3a", 0, 0, 0], ["Cl", "18f", 0.0042, 0.3126, 0.0792]], "relaxed_in": "r²SCAN+rVV10", "starting_structure": "a calculated one, made by putting other elements into a structure from the Materials Project or the Crystallography Open Database and relaxing it with the learned potential PET-OMat"}, "ground_state": {"method": "r²SCAN+rVV10", "program": "The DFT code, and the DFT code for spin–orbit coupling, in r²SCAN's locally collinear form", "energy_above_hull_meV_per_atom": 0, "magnetic_order": "ferromagnetic", "kind_of_order_is_decided_in_this_method": false}, "notes_on_the_results": {"notes": ["With 2% less and more volume (steps of 0.02 in ln V), and the shape and atoms relaxed, in the same magnetic order, the pressure changes by +0.40 and −0.34 GPa, which is a bulk modulus of 18.5 GPa. Each 1% of volume changes a by 0.22% and c by 0.56%.", "Spin–orbit coupling may invert the bands, and these values, which leave it out, could then be far off.", "The remaining notes are on the crystal's structure and ground state.", "The magnetic order is undecided, since the lowest states are too close to rank with confidence.", "The Ir ions lie on a symmetry axis and, by a rough count from the net moment, may have their d level partly filled. Uniform strains that split it led to no clearly lower state, but no run started from a Jahn–Teller distortion that alternates from ion to ion. So r²SCAN+rVV10 could have missed a gap that needs such a distortion, or an order of the orbitals or charges.", "Spin–orbit coupling takes the ground state's largest spin moment from 0.52 to 0.07 μB.", "The run with the coupling has a gap of 0.29 eV, and the ground state has none without it, where one under 0.05 eV counts as none.", "With spin–orbit coupling, Ir's spin density can point many ways within each atom, and r²SCAN has no unique form for that. The run with it takes the locally collinear form, which follows the spin's direction at each point. The gap and Ir's spin can depend strongly on that choice, and on the code. The projected form, which is the DFT code's default and takes only the spin along one axis, tends to give narrower gaps, and the multicollinear form wider ones. None is known to be the most accurate."]}, "run_times": {"this_property": ["r²SCAN+rVV10 relaxation in a fixed cell, 5 runs (9 atoms, 448 k-points, spin-polarised): from 14 s (1 step) to 55 s (4 steps) on 16 vCPUs (Intel Xeon), summing to 2.1 min."]}}